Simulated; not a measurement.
{"formula": "HfMnSi", "space_group": "P-62m", "property": "magnetic ground state among collinear orders", "method": {"name": "r²SCAN", "program": "dft", "known_error": "On metals of V to Ni other than oxides and halides in our tests, it told rightly whether a magnet has a net moment or is an antiferromagnet in 82 of 96, made strong magnets' net moments 14% too large on average, and gave moments to 13 of 22 that have no magnetic order. Its competing phases and elements may have used any of our builds. Put on one zero, their energies agreed within 0.13 meV per atom in nine of ten, but about one magnetic run in fifty ended in another state."}, "notes": ["The moments are spins alone, and a site's is that within a sphere whose radius is about 0.4 of its atom's shortest bond.", "A label such as Si1 counts that element's sites, in the structure's order.", "The values with spin–orbit coupling rest on a further run, with no atom moved and the spins started along c. All the others leave it out.", "The polarisation is averaged over about 0.1 eV.", "Moments that are too large can reverse the polarisation's sign, as they do in iron.", "In our tests r²SCAN made most magnetic metals' net moments too large, a few by over half. A weak moment can be several times too large, and even a large one may not be real.", "r²SCAN's large moments on Mn made several metals' volumes over 5% too large in our tests."], "caution": "Some of these results are doubtful; see the notes after them.", "structure": {"cell": {"a": 6.609, "c": 3.738}, "sites": [["Hf", "3f", 0.414, 0, 0], ["Mn", "3g", 0.7566, 0, 0.5], ["Si", "1a", 0, 0, 0], ["Si", "2d", "1/3", "2/3", 0.5]], "relaxed_in": "r²SCAN", "starting_structure": "a calculated one from the Open Quantum Materials Database"}, "values": {"magnetic_order": "ferromagnetic", "kind_of_order_is_decided_in_this_method": true, "net_moment_μB_per_formula_unit": 2.65, "magnetisation_T": 0.65, "site_moments_μB": {"Hf": -0.26, "Mn": 3.11, "Si1": -0.1}, "spin_polarisation_at_fermi_level_percent": 52, "with_spin_orbit": {"sizes_of_spin_moments_μB": {"Hf": 0.25, "Mn": 3.1}, "net_spin_moment_μB_per_formula_unit": 2.65}, "without_it_on_the_same_k_points": {"sizes_of_spin_moments_μB": {"Hf": 0.26, "Mn": 3.11}, "net_spin_moment_μB_per_formula_unit": 2.65}, "list_of_orders": [{"order": "parallel spins", "energy_meV_per_magnetic_atom": 0}, {"order": "spins opposed in none of the Mn–Mn pairs at 2.79 Å, none at 3.74 Å and 2/3 at 4.42 Å", "energy_meV_per_magnetic_atom": 85}, {"order": "spins opposed in none of the Mn–Mn pairs at 2.79 Å, half at 3.74 Å and none at 4.42 Å", "energy_meV_per_magnetic_atom": 94}, {"order": "spins opposed in 2/3 of the Mn–Mn pairs at 2.79 Å, none at 3.74 Å and 1/3 at 4.42 Å", "energy_meV_per_magnetic_atom": 120}]}, "ground_state": {"method": "r²SCAN", "program": "dft", "energy_above_hull_meV_per_atom": 5}, "notes_on_the_results": {"notes": ["By their coarse meshes of k-points, the list's energies can be several meV off.", "The crystal lies 5 meV per atom above another structure of this formula, one from the Materials Project in space group Pnma.", "The opposed moments on Hf are too small to count in the order's name, and over 0.5 μB they would make it ferrimagnetic.", "This is the lowest state found from 15 collinear starts. The list's distances and energies, per Mn, are from rougher runs with fewer k-points, on the structure relaxed from parallel spins. With the two compared states relaxed and with the full k-points, the best other state lies 81 meV per Mn higher. The list leaves out further states, from +132 up."]}}